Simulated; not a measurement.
{"step": "CCC* → C2* + C*", "face": "θ-CuAl₂(101)", "about": "Part of a network of reactions for the thermal atomic layer deposition of CuAl2 on itself. The slab was cut from the crystal at rev-vdW-DF2's lattice (a = 6.044, c = 4.870 Å), and is 6.3 Å thick, with its lowest 42% of atoms held and Al and Cu outermost. In rev-vdW-DF2 its surface energy is 20% above that of the lowest face that was tried, (001), at chemical potentials midway between those of the film's equilibria with its two neighbouring solids. In rev-vdW-DF2's tests of this slab with Cl, CO and an adatom, a finer k-mesh than the energies' moved an energy of adsorption by up to 0.03 eV (2.5%), a wider cell (where the site was the same) by 0.01 eV (1.1%), and more held layers by 0.11 eV (10.4%), where the percentages are of those energies' mean size. By rev-vdW-DF2's static energies this ending would take up more Al even at the film's Al-poor limit, so a lone fragment here binds to a face that would probably be partly covered. The film is taken to be this form of the crystal, though it may grow in another, or be amorphous.", "method": "Plane-wave PAW DFT in our DFT code. rev-vdW-DF2 made the structures and vibrations, from starts that learned potentials proposed, and r²SCAN+rVV10, optB88-vdW and RPBE are single points on those structures. optB88-vdW is close kin to rev-vdW-DF2, so their agreement shows little, and RPBE has no dispersion, so it binds large fragments too weakly. A star marks what is adsorbed. Each fragment is alone in its cell on a clean face, where a film that grows is crowded and rough. Energies are electronic, with no zero-point energy unless they say so. The slab is Al48Cu24, with its lowest 30 atoms held, in a cell of 1.41 nm² by 20 Å, with a dipole correction. Its k-mesh is 2×2 shifted for structures and 3×3 shifted for energies, which are extrapolated from a Gaussian smearing of 0.2 eV. Each energy had a search for lower electronic states. rev-vdW-DF2's also tested for a magnet, and the other methods have spin only where it found one. Wavenumbers are with the slab held still, so by the reduced mass the stretch of a bond to one of its atoms is too low, by up to about half where that atom is much the lighter. Reactants and products are each at their lowest found, and apart, from runs that aren't among those timed here. Atoms count as bonded within 1.22 times the sum of their covalent radii plus 0.1 Å, and hollows of different stacking aren't told apart.", "search": "The learned potential PET-MAD began 18 scans and 40 guesses with the bonds half made, and refined the lowest, which it also tried at 24 other places. Another learned potential climbed from 32 copies of the lowest tops. DFT tried 4 of the lowest paths, and a lower one may exist. Moves between sites and conformers are taken to be faster than the step. One calculator jumped between all these structures, which is the likely cause of any warning on its trajectory's energy.", "known_errors": ["Against 15 barriers of small molecules on Ru, Rh, Ir and NiAl, derived from measurements (three are those of functionals that match molecular beams, one of them RPBE), the mean absolute error was 0.41 eV (46% of the mean size) in rev-vdW-DF2, 0.50 (55%) in r²SCAN+rVV10, 0.35 (39%) in optB88-vdW and 0.16 (18%) in RPBE. On average rev-vdW-DF2 put the 7 from the gas 0.56 eV (77%) too low, the 5 splittings on the surface 0.29 eV (31%) too low and the 3 recombinations 0.28 eV (22%) too high. In rev-vdW-DF2, 29 differences between them of over 0.2 eV (0.87 on average) were 58% off, and 86% had the right sign. So rev-vdW-DF2 missed our pass mark (0.2 eV and 25%, with differences under 50% off and 85% right in sign). RPBE met it. Trends between faces are barely tested. No measured case had a halogen, a precursor or a large ligand, or was on Mo or a silicide.", "No measured case had B, Si, P, a bare cluster or a C–C scission, and the error in an energy of formation grows with each atom.", "A random 162 steps were searched again on PET-MAD alone, about three times as hard and from another seed. In rev-vdW-DF2 its top was over 0.1 eV lower (about 14% of a typical barrier) in 24, and that much higher in 11. Only 10 of the lower ones were converged saddles that lead to the products, and those were at most 0.5 eV lower.", "As a test of the program alone, VASP made r²SCAN+rVV10 single points on the same structures for 1099 steps of smaller fragments without spin. Its barriers differed from our DFT code's by a mean 0.004 eV (0.6% of their mean size), and by at most 0.03."], "outcome": "The top is a saddle that was converged on DFT's forces, with a negative curvature along its mode. DFT relaxations from its two sides gave the structures before and after it. Those could stop at 0.05 eV/Å, so either may be a shelf and no true minimum.", "top_above_the_reactants_eV": {"rev-vdW-DF2": 1.51, "r²SCAN+rVV10": 1.56, "optB88-vdW": 1.48, "RPBE": 1.55, "range": "0.08 eV, 5% of their mean size (0.08 eV without RPBE)"}, "reaction_energy_eV": {"rev-vdW-DF2": 0.56, "r²SCAN+rVV10": 0.51, "optB88-vdW": 0.51, "RPBE": 0.75, "range": "0.24 eV, 41% of their mean size (0.05 eV without RPBE)", "signs": "agree"}, "rates": {"about": "By transition-state theory, at kT/h over the highest in free energy of the top and the two sides, with no tunnelling, diffusion or count of equivalent paths. Where two fragments meet, a constant is per site, and is to be multiplied by both coverages. The adsorbate's atoms vibrate harmonically on a rigid slab, with imaginary modes and those under 50 cm⁻¹ raised to that, which understates the entropy of what is loosely bound.", "°C": [200, 300, 400], "forward": {"rev-vdW-DF2_zero_point_change_to_the_top_eV": -0.07, "rev-vdW-DF2_prefactor_over_the_top_at_300_°C_per_s": "6.7e+12", "log10_rate_constant_per_s": {"rev-vdW-DF2": [-2.5, 0.2, 2.2], "r²SCAN+rVV10": [-3.1, -0.2, 1.7], "optB88-vdW": [-2.2, 0.5, 2.3], "RPBE": [-3.0, -0.2, 1.8], "range": [0.9, 0.7, 0.6], "range_without_RPBE": [0.9, 0.7, 0.6]}}, "backward": {"rev-vdW-DF2_zero_point_change_to_the_top_eV": -0.01, "rev-vdW-DF2_prefactor_over_the_top_at_300_°C_per_s": "4.5e+12", "log10_rate_constant_per_s": {"rev-vdW-DF2": [2.7, 4.5, 5.7], "r²SCAN+rVV10": [1.6, 3.6, 4.9], "optB88-vdW": [2.5, 4.2, 5.5], "RPBE": [4.2, 5.7, 6.7], "range": [2.6, 2.1, 1.8], "range_without_RPBE": [1.1, 0.9, 0.8]}}}, "in_rev-vdW-DF2": {"apart": {"CCC*": "C to 3 Al; C to 1 Al; C to 1 Al and 1 Cu", "C*": "C to 4 Al and 1 Cu", "C2*": "C to 2 Al and 1 Cu; C to 3 Al"}, "along_the_path": {"before": {"eV_against_the_top_on_the_structures_mesh": -0.95, "parting_C1–C2_Å": 1.38, "bonded": "C to 3 Al; C to 1 Al and 1 Cu (×2)"}, "top": {"eV_against_the_top_on_the_structures_mesh": 0.0, "parting_C1–C2_Å": 1.95, "bonded": "C to 4 Al; C to 2 Al and 1 Cu (×2)"}, "after": {"eV_against_the_top_on_the_structures_mesh": -0.81, "parting_C1–C2_Å": 2.88, "bonded": "C to 4 Al and 1 Cu; C to 2 Al and 1 Cu (×2)"}}, "at_the_top": {"bonds_to_the_slab_Å": {"C1–Al(s)": [2.02, 2.02, 2.03, 2.04], "C2–Al(s)": [2.01, 2.25], "C2–Cu(s)": [2.09], "C3–Al(s)": [2.0, 2.05], "C3–Cu(s)": [2.11]}, "own_bonds_Å": {"C2–C3": 1.35}, "bader_charge_e": -4.28, "bader_charges_e": {"C1": -2.32, "C2": -0.74, "C3": -1.22}, "work_function_eV": {"clean": 4.6, "with_it": 4.65}, "d_band_centre_of_the_bonded_atoms_when_clean_eV": -3.3, "largest_move_of_a_slab_atom_Å": 0.85, "wavenumbers_cm-1": "307i 342 368 389 400 447 512 623 1360", "structure_Å": "C1 0.00 0.00 0.02; C2 -1.72 -0.22 0.90; C3 -2.60 0.79 0.91; Al(s) 0.82 -0.49 -1.78; Al(s) -1.26 1.50 -0.46; Al(s) 1.39 1.47 0.11; Al(s) -0.74 -1.86 0.27; Cu(s) -3.25 -0.70 -0.44; Al(s) -4.16 1.76 0.11"}}, "doubts": ["Some of these results are doubtful; see the notes after them."], "notes_on_the_results": {"doubts": ["CCC* moves an atom of the slab by 0.89 Å, so it doesn't simply lie on the face as that was cut.", "C* moves an atom of the slab by 0.9 Å, so it doesn't simply lie on the face as that was cut.", "C2* moves an atom of the slab by 0.76 Å, so it doesn't simply lie on the face as that was cut.", "The top moves an atom of the slab by 0.85 Å, so it doesn't simply lie on the face as that was cut."]}, "run_times": ["a search for a fragment's poses with the learned potential PET-MAD (75 atoms): 405 s on 16 vCPUs (AMD EPYC).", "a search for a step's saddles with the learned potential PET-MAD (75 atoms): 314 s on 16 vCPUs (AMD EPYC).", "rev-vdW-DF2 search for a saddle and its ends in our DFT code, with the learned potential PET-MAD choosing the steps, 2 runs (75 atoms): 409 to 584 s each on 16 vCPUs (AMD EPYC).", "rev-vdW-DF2 relaxation of a slab in our DFT code (72 atoms): 53 s on 16 vCPUs (Intel Xeon).", "rev-vdW-DF2 single point on a slab in our DFT code, with a search for lower electronic states, 3 runs (72 to 75 atoms): 13 to 301 s each on 16 vCPUs (AMD EPYC, Intel Xeon).", "r²SCAN+rVV10 single point on a slab in our DFT code, with a search for lower electronic states, 2 runs (72 to 75 atoms): 75 to 148 s each on 16 vCPUs (AMD EPYC, Intel Xeon).", "optB88-vdW single point on a slab in our DFT code, with a search for lower electronic states, 2 runs (72 to 75 atoms): 34 to 89 s each on 16 vCPUs (AMD EPYC, Intel Xeon).", "RPBE single point on a slab in our DFT code, with a search for lower electronic states, 2 runs (72 to 75 atoms): 36 to 50 s each on 16 vCPUs (Intel Xeon).", "searches for saddles and their ends with a learned potential, and not DFT (75 atoms): 20 s on one shared H100.", "rev-vdW-DF2 force constants of an adsorbate by finite differences in our DFT code (75 atoms): 500 s on 16 vCPUs (Intel Xeon)."]}